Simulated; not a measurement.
{"material": "amorphous SiO₂/largely crystalline HfO₂ with an oxide layer of U, at 3.6×10¹⁴ cations/cm²", "family": "thinner and thicker dipole layers between amorphous silica and largely crystalline hafnia", "design": {"dopant": "U", "codopant": null, "share": 50, "cations": 4}, "added_cations_1e14_per_cm2": {"U": 3.63}, "method": "Learned potentials made this structure. NEP89 quenched the two films, and PET-MAD relaxed them, and then, with every mass set to 25 u, melted the middle of the stack at 5000 K, held it at 3200 K for 4.5 ps, cooled it to 1400 K in 9 ps and then to 100 K, and relaxed it. r²SCAN at 500 eV (PAW, Γ point, dipole correction) then relaxed it for up to 12 steps, towards 0.12 eV/Å. Atoms tagged 0 stayed where the potentials put them, and those tagged 2 moved as one body. The undoped stacks' and crystalline oxides' values were calculated beforehand in the DFT code, with the same PAW files. A threshold shift is the vacuum step of a blank, which is the same stack with a layer of HfO₂, less this stack's. The blank's layer has as many cations as this one. What HSE06 adds to the blank is taken from a blank with eight. No cell was tested for whether bonds still join the silica to the hafnia.", "check_against_measurements": "At this dose the method failed its check. With La, Al and Y, mean shifts from the blank were 0.165 V off, where predicting no shift gives 0.166, though the three came out in the measured order. From the stack with no layer, which wasn't the check's zero, they were 0.05 V off. The measured values were interpolated or scaled from other doses, and the other elements and quantities are unchecked at this one. No measured shift was compared for U.", "limits": "There is no silicon channel, gate metal or fixed charge, and the layer was put at the interface by hand. The potentials have no explicit long-range electrostatics. PET-MAD's energies favour large dipoles more than r²SCAN's do, so it probably exaggerates differences between layers. The slab's free faces can set its gap. The melt's height is fixed by an assumed volume for each oxide, which the added thickness mostly repeats.", "note": "This is one small glass. Its step scatters from glass to glass by 0.6 to 1.2 V, depending on the layer, so only the mean of many is a prediction. A state's shares are as the DFT code divides it among the atoms, and another division would give other shares.", "zero_of_the_shifts": "The blank only adds HfO₂ to HfO₂, which should shift nothing, yet its vacuum step lies 0.21 ± 0.05 V from that of the stack with no layer, for an unknown cause. So the zero of these shifts is unsure by about that much, and those from the blank were mostly more negative than the measured ones.", "threshold_shift_of_all_cells_V": {"mean": -0.295, "standard_error": 0.068, "cells": 122, "mean_from_the_stack_with_no_layer": -0.094}, "r2SCAN": {"vacuum_step_hafnia_less_silica_eV": -1.424, "slab_gap_eV": 1.532, "highest_filled_state_shares": {"Si": 0.0, "O": 0.91, "Hf": 0.05, "U": 0.04}, "lowest_empty_state_shares": {"Si": 0.0, "O": 0.11, "Hf": 0.0, "U": 0.88}, "threshold_shift_V": 0.244, "largest_force_left_eV_per_angstrom": 1.164, "dopants": {"U": {"effective_coordination_number": 4.89, "oxygen_bond_angstrom": 2.054, "share_of_its_oxygens_on_Si": 0.15, "share_of_its_oxygens_on_Hf": 0.75}}, "Si_O_Si_bridges": 45, "oxygens_on_one_Si": 6, "O_O_bonds": 0}, "structure_from_the_learned_potentials": {"cell_angstrom": [10.5, 10.5, 29.0], "elements": "Si O O O O O O O O O Si Si O Si O O O O O Si O O Si Si Si O O Si O O O O O Si Si Si Si O O O Si O Si O O Si O Si O O O O O O O Si Si O O Si O Si Si O O Si O O O O O Si Hf Hf O Hf Hf O O O Hf O Hf O O O O O O O O O O O Hf Hf O O O O O O O O O O O Hf O O O Hf O Hf Hf O Hf O O Hf O Hf Hf O O Hf O O Hf O O Hf Hf O Hf O O O Hf O Hf O O Hf O U O O U U O O O U O O O O O O", "tags": "0100100000001111101000011001101000111101010101101010101100100110000111101112121222122222222111221122211212211212121112121222111221112121111212211111111111111111", "positions_angstrom": [[1.001, 0.464, 6.484], [0.79, 9.614, 10.371], [0.733, 9.462, 5.858], [10.414, 1.648, 6.143], [3.049, 9.374, 11.977], [9.079, 9.995, 8.822], [3.467, 5.588, 7.697], [7.79, 6.24, 5.496], [2.524, 7.428, 5.871], [0.857, 7.606, 7.809], [3.625, 1.691, 6.948], [9.263, 5.832, 6.079], [1.925, 2.377, 11.995], [4.241, 8.447, 11.34], [6.382, 1.845, 12.922], [9.633, 4.04, 11.425], [8.068, 6.521, 11.612], [1.061, 4.887, 8.046], [6.937, 4.265, 19.872], [0.24, 6.236, 8.439], [2.949, 3.075, 7.435], [9.174, 3.035, 8.176], [0.988, 7.881, 6.207], [9.028, 5.441, 10.756], [2.737, 3.672, 11.468], [4.939, 6.402, 5.548], [7.831, 2.153, 6.118], [9.331, 2.407, 11.207], [10.279, 6.21, 10.014], [4.55, 7.909, 7.628], [4.865, 1.249, 10.758], [6.599, 3.22, 8.176], [0.977, 0.293, 8.09], [2.572, 4.368, 8.309], [7.821, 1.751, 13.686], [0.003, 0.135, 9.391], [2.298, 6.578, 12.306], [7.598, 8.964, 10.66], [10.41, 6.859, 5.487], [5.678, 8.109, 12.184], [3.802, 6.824, 6.663], [7.906, 2.387, 10.4], [9.294, 2.764, 6.552], [7.948, 4.89, 9.69], [5.089, 1.95, 6.28], [6.89, 7.585, 11.149], [2.789, 3.951, 9.849], [7.906, 3.385, 9.153], [1.791, 10.3, 18.22], [3.947, 0.714, 8.182], [3.89, 1.204, 13.298], [9.305, 6.053, 7.703], [10.312, 1.518, 10.25], [6.349, 5.993, 7.658], [2.618, 6.824, 13.853], [4.901, 1.94, 12.243], [7.565, 9.588, 9.152], [6.233, 4.165, 5.722], [1.072, 7.632, 12.002], [6.339, 5.727, 6.052], [6.504, 0.295, 8.926], [4.935, 0.314, 9.44], [1.4, 9.214, 11.815], [2.498, 0.951, 6.036], [7.126, 8.416, 8.133], [6.422, 2.822, 6.589], [9.533, 4.225, 5.827], [3.501, 7.003, 11.255], [5.954, 6.994, 9.947], [0.838, 10.215, 12.956], [4.615, 9.29, 9.981], [5.906, 7.376, 8.364], [1.742, 2.677, 19.48], [7.244, 0.494, 18.067], [3.185, 1.708, 15.956], [8.865, 7.094, 23.085], [5.546, 8.359, 19.35], [1.861, 8.348, 21.5], [3.802, 9.339, 19.824], [1.864, 0.373, 21.695], [3.614, 9.76, 21.984], [5.364, 8.348, 21.502], [0.281, 5.309, 17.883], [0.117, 5.944, 23.508], [3.614, 3.137, 23.455], [8.864, 5.621, 21.699], [0.114, 8.384, 23.457], [5.362, 3.097, 21.499], [7.11, 3.136, 23.454], [7.113, 8.386, 23.46], [3.615, 0.697, 23.509], [3.325, 8.634, 17.241], [1.921, 3.973, 17.971], [5.943, 9.278, 17.59], [3.614, 4.509, 21.984], [0.114, 9.758, 21.987], [5.198, 4.178, 17.805], [0.396, 8.33, 15.571], [0.115, 3.135, 23.453], [7.113, 0.696, 23.513], [1.864, 3.098, 21.499], [10.324, 4.361, 16.26], [3.65, 4.287, 19.895], [3.615, 5.946, 23.511], [0.195, 0.806, 15.597], [8.863, 8.348, 21.502], [5.366, 0.372, 21.695], [9.505, 9.702, 15.653], [5.478, 1.339, 17.611], [5.363, 5.623, 21.696], [7.371, 7.128, 19.283], [7.114, 9.759, 21.989], [5.271, 9.846, 15.211], [1.866, 7.093, 23.082], [5.225, 2.775, 19.331], [2.447, 6.818, 19.38], [9.656, 2.635, 15.733], [8.863, 0.372, 21.7], [5.014, 6.635, 18.548], [5.365, 1.844, 23.082], [7.205, 9.661, 19.795], [8.864, 1.844, 23.084], [5.363, 7.094, 23.085], [7.112, 5.947, 23.509], [4.497, 7.215, 15.55], [2.287, 7.76, 15.533], [8.557, 1.992, 17.413], [0.115, 0.696, 23.509], [1.865, 1.845, 23.082], [10.347, 7.254, 18.461], [0.07, 9.437, 19.937], [3.489, 5.334, 18.168], [7.112, 4.51, 21.984], [10.477, 1.845, 19.342], [0.115, 4.509, 21.983], [8.142, 0.566, 14.754], [8.769, 9.581, 17.547], [7.972, 8.455, 14.936], [8.957, 8.411, 19.298], [1.867, 5.623, 21.692], [8.85, 3.032, 19.334], [3.61, 8.387, 23.454], [8.863, 3.098, 21.5], [6.843, 5.495, 18.198], [8.729, 4.732, 18.15], [3.892, 0.097, 16.691], [9.039, 1.632, 12.575], [8.185, 3.1, 14.516], [1.912, 1.271, 13.968], [6.183, 8.011, 15.455], [2.031, 6.278, 16.915], [4.299, 3.444, 11.984], [3.504, 1.743, 19.293], [1.888, 8.601, 18.99], [6.948, 6.375, 16.364], [7.119, 1.79, 19.571], [2.631, 9.878, 15.136], [0.14, 4.364, 19.81], [2.039, 5.015, 12.063], [0.915, 2.829, 14.401]]}, "structure_after_r2SCAN": {"cell_angstrom": [10.5, 10.5, 29.0], "elements": "Si O O O O O O O O O Si Si O Si O O O O O Si O O Si Si Si O O Si O O O O O Si Si Si Si O O O Si O Si O O Si O Si O O O O O O O Si Si O O Si O Si Si O O Si O O O O O Si Hf Hf O Hf Hf O O O Hf O Hf O O O O O O O O O O O Hf Hf O O O O O O O O O O O Hf O O O Hf O Hf Hf O Hf O O Hf O Hf Hf O O Hf O O Hf O O Hf Hf O Hf O O O Hf O Hf O O Hf O U O O U U O O O U O O O O O O", "tags": "0100100000001111101000011001101000111101010101101010101100100110000111101112121222122222222111221122211212211212121112121222111221112121111212211111111111111111", "positions_angstrom": [[1.001, 0.464, 6.484], [0.786, 9.634, 10.4], [0.733, 9.462, 5.858], [10.414, 1.648, 6.143], [2.966, 9.435, 12.093], [9.079, 9.995, 8.822], [3.467, 5.588, 7.697], [7.79, 6.24, 5.496], [2.524, 7.428, 5.871], [0.857, 7.606, 7.809], [3.625, 1.691, 6.948], [9.263, 5.832, 6.079], [2.052, 2.427, 11.853], [4.19, 8.564, 11.372], [6.494, 2.298, 12.919], [9.631, 4.045, 11.411], [8.037, 6.54, 11.592], [1.061, 4.887, 8.046], [7.556, 4.892, 19.359], [0.24, 6.236, 8.439], [2.949, 3.075, 7.435], [9.174, 3.035, 8.176], [0.988, 7.881, 6.207], [9.013, 5.455, 10.753], [2.804, 3.794, 11.42], [4.939, 6.402, 5.548], [7.831, 2.153, 6.118], [9.317, 2.409, 11.214], [10.269, 6.22, 10.014], [4.55, 7.909, 7.628], [5.012, 1.517, 10.656], [6.599, 3.22, 8.176], [0.977, 0.293, 8.09], [2.572, 4.368, 8.309], [7.898, 2.161, 13.742], [0.001, 0.134, 9.391], [2.326, 6.663, 12.218], [7.57, 8.98, 10.665], [10.41, 6.859, 5.487], [5.638, 8.151, 12.19], [3.802, 6.824, 6.663], [7.901, 2.382, 10.403], [9.294, 2.764, 6.552], [7.939, 4.889, 9.693], [5.089, 1.95, 6.28], [6.853, 7.606, 11.147], [2.861, 4.013, 9.825], [7.906, 3.385, 9.153], [2.46, 10.887, 17.759], [3.947, 0.714, 8.182], [4.1, 1.392, 13.128], [9.305, 6.053, 7.703], [10.3, 1.505, 10.278], [6.349, 5.993, 7.658], [2.902, 6.974, 13.666], [5.072, 2.221, 12.131], [7.565, 9.588, 9.152], [6.233, 4.165, 5.722], [1.026, 7.648, 12.054], [6.339, 5.727, 6.052], [6.504, 0.295, 8.926], [4.962, 0.432, 9.447], [1.303, 9.243, 11.877], [2.498, 0.951, 6.036], [7.126, 8.416, 8.133], [6.422, 2.822, 6.589], [9.533, 4.225, 5.827], [3.421, 7.162, 11.085], [5.913, 7.034, 9.95], [0.67, 10.185, 13.032], [4.578, 9.476, 10.093], [5.906, 7.376, 8.364], [2.408, 3.343, 18.956], [7.905, 1.139, 17.222], [3.559, 2.135, 15.736], [9.505, 7.762, 22.554], [6.216, 9.007, 18.857], [2.501, 9.016, 20.969], [4.435, 10.003, 19.262], [2.504, 1.041, 21.164], [4.254, 10.428, 21.453], [6.004, 9.016, 20.971], [0.879, 5.931, 17.4], [0.757, 6.612, 22.977], [4.254, 3.805, 22.924], [9.504, 6.289, 21.168], [0.754, 9.052, 22.926], [6.002, 3.765, 20.968], [7.75, 3.804, 22.924], [7.753, 9.054, 22.929], [4.255, 1.365, 22.978], [3.922, 9.17, 16.838], [2.552, 4.618, 17.424], [6.442, 9.922, 17.045], [4.254, 5.177, 21.453], [0.754, 10.427, 21.456], [5.863, 4.801, 17.267], [0.84, 8.634, 15.368], [0.755, 3.804, 22.922], [7.753, 1.365, 22.982], [2.504, 3.767, 20.968], [10.882, 5.075, 15.71], [4.293, 4.898, 19.342], [4.255, 6.614, 22.98], [0.392, 1.307, 15.036], [9.503, 9.016, 20.971], [6.006, 1.04, 21.164], [9.999, 9.972, 14.917], [6.018, 1.964, 17.009], [6.003, 6.291, 21.164], [8.03, 7.782, 18.747], [7.754, 10.427, 21.458], [5.455, 10.042, 14.704], [2.506, 7.761, 22.551], [5.889, 3.4, 18.785], [3.228, 7.424, 18.974], [10.199, 3.353, 15.22], [9.503, 1.04, 21.168], [5.692, 7.247, 18.109], [6.005, 2.512, 22.551], [7.826, 10.323, 19.22], [9.504, 2.512, 22.553], [6.003, 7.762, 22.554], [7.752, 6.615, 22.978], [4.902, 7.417, 15.323], [2.801, 8.23, 15.14], [9.324, 2.674, 16.926], [0.755, 1.364, 22.978], [2.505, 2.514, 22.551], [11.016, 7.853, 18.153], [0.714, 10.108, 19.39], [4.161, 5.981, 17.625], [7.752, 5.178, 21.453], [11.16, 2.491, 18.864], [0.755, 5.177, 21.452], [8.004, 1.122, 14.995], [9.328, 10.076, 16.934], [8.298, 9.059, 14.288], [9.556, 9.106, 18.752], [2.507, 6.292, 21.161], [9.492, 3.63, 18.819], [4.25, 9.055, 22.923], [9.503, 3.766, 20.969], [7.484, 6.122, 17.716], [9.352, 5.357, 17.666], [4.373, 0.662, 16.557], [9.051, 1.692, 12.638], [8.494, 3.58, 14.245], [2.164, 1.486, 13.843], [6.52, 8.488, 15.05], [2.572, 6.956, 16.623], [4.363, 3.684, 11.946], [4.151, 2.339, 18.708], [2.467, 9.124, 18.607], [7.518, 7.018, 15.863], [7.744, 2.421, 18.85], [2.86, 10.352, 14.875], [0.794, 5.002, 19.294], [2.046, 5.105, 11.996], [1.554, 3.286, 14.176]]}, "run_times": ["melt and quench of 2 cells with the learned potential PET-MAD, 64 runs (160 atoms): 1,976 to 4,891 s each on 4 vCPUs (AMD EPYC, Intel Xeon).", "r²SCAN relaxation, 128 runs (160 atoms): 357 to 4,882 s each on 16 vCPUs (AMD EPYC, Intel Xeon).", "HSE06 single point, 4 runs (160 atoms): 571 to 777 s each on 16 vCPUs (AMD EPYC)."]}